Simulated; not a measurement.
{"formula": "PbReO4F", "space_group": "C2/m", "property": "Bader charges", "method": {"name": "r²SCAN+rVV10, with Bader's analysis of the density", "program": "our DFT code", "known_error": "In our tests on over 100 crystals, our DFT code's and VASP's mean charges of an element differed by 0.01 e in the median, and by about 0.3 e at most, in perchlorates, where our DFT code's match a calculation with all the electrons."}, "notes": ["Sites are numbered by element in the order of the structure's list, and are given only where an element's atoms differ by 0.05 e or more.", "A Bader charge is not an oxidation state: in a salt it's usually smaller, and in an alloy it also counts how the atoms share the space.", "Our own script averages the atoms' charges, and gives any maximum of the density on a bond between two like atoms of a non-metal or metalloid to those atoms.", "The values leave out spin–orbit coupling.", "The remaining notes are on the crystal's structure and ground state.", "The gap in r²SCAN+rVV10 is typically 20 to 30% too narrow, by our tests.", "With spin–orbit coupling a gap in r²SCAN+rVV10 is usually too narrow, so it needn't be nearer the real one than the gap without."], "structure": {"cell": {"a": 9.666, "b": 7.869, "c": 7.353, "beta": 104.49}, "sites": [["Pb", "4i", 0.1902, 0, 0.1286], ["Re", "4i", 0.344, 0, 0.7171], ["O", "4i", 0.2303, 0, 0.4953], ["O", "4i", 0.4827, 0, 0.3007], ["O", "8j", 0.1824, 0.3223, 0.1549], ["F", "4i", 0.0338, 0, 0.8313]], "relaxed_in": "r²SCAN+rVV10", "starting_structure": "a calculated one from the Alexandria database"}, "values": {"mean_charges_e": {"Pb": 1.6, "Re": 2.94, "O": -0.94, "F": -0.76}, "charges_of_unlike_sites_e": {"O1": -0.93, "O2": -0.89, "O3": -0.98}, "mean_basin_volumes_Å3": {"Pb": 21.4, "Re": 12.1, "O": 18.5, "F": 17.6}}, "ground_state": {"method": "r²SCAN+rVV10", "program": "our DFT code", "energy_above_hull_meV_per_atom": 66, "magnetic_order": "none"}, "notes_on_the_results": {"notes": ["The basins leave out 8% of the cell, where the density is under 0.001 electrons per bohr³."]}, "run_times": {"this_property": ["Our DFT code, r²SCAN+rVV10 single point with Bader charges (14 atoms, 144 k-points): 6 s on 16 vCPUs (AMD EPYC)."]}}